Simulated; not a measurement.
{"formula": "ZrNi12Al3", "space_group": "P4/mmm", "property": "Bader charges", "method": {"name": "r²SCAN, with Bader's analysis of the density", "program": "our DFT code", "known_error": "In our tests on over 100 crystals, our DFT code's and VASP's mean charges of an element differed by 0.01 e in the median, and by about 0.3 e at most, in perchlorates, where our DFT code's match a calculation with all the electrons."}, "notes": ["Sites are numbered by element in the order of the structure's list, and are given only where an element's atoms differ by 0.05 e or more.", "A Bader charge is not an oxidation state: in a salt it's usually smaller, and in an alloy it also counts how the atoms share the space.", "Our own script averages the atoms' charges, and gives any maximum of the density on a bond between two like atoms of a non-metal or metalloid to those atoms.", "Electrons between the atoms, as in an electride, count as an atom's unless the density has a maximum there."], "caution": "The crystal's structure or ground state is in some doubt; see the notes after the results.", "structure": {"cell": {"a": 3.599, "c": 14.107}, "sites": [["Zr", "1a", 0, 0, 0], ["Ni", "1c", 0.5, 0.5, 0], ["Ni", "1d", 0.5, 0.5, 0.5], ["Ni", "2h", 0.5, 0.5, 0.2565], ["Ni", "4i", 0, 0.5, 0.1359], ["Ni", "4i", 0, 0.5, 0.3779], ["Al", "1b", 0, 0, 0.5], ["Al", "2g", 0, 0, 0.2573]], "relaxed_in": "r²SCAN", "starting_structure": "a calculated one, made by putting other elements into a structure from the Materials Project or the Crystallography Open Database and relaxing it with the learned potential PET-OMat"}, "values": {"mean_charges_e": {"Zr": 1.56, "Ni": -0.63, "Al": 2.01}, "charges_of_unlike_sites_e": {"Ni1": -0.56, "Ni2": -0.57, "Ni3": -0.57, "Ni4": -0.6, "Ni5": -0.73}, "mean_basin_volumes_Å3": {"Zr": 11.7, "Ni": 13.0, "Al": 5.2}}, "ground_state": {"method": "r²SCAN", "program": "our DFT code", "energy_above_hull_meV_per_atom": 10, "magnetic_order": "ferromagnetic", "kind_of_order_is_decided_in_this_method": false}, "notes_on_the_results": {"notes": ["The remaining notes are on the crystal's structure and ground state.", "The magnetic order is undecided, since the lowest states are too close to rank with confidence. DFT often gives a metal weak moments that the real one lacks, so this one's may not be real."]}, "run_times": {"this_property": ["Our DFT code, r²SCAN single point with Bader charges (16 atoms, 1,352 k-points, spin-polarised): 84 s on 16 vCPUs (AMD EPYC)."]}}